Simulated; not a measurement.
{"formula": "PtSe2", "space_group": "P-3m1", "property": "Seebeck coefficient against doping and temperature", "of": {"carriers": "electrons"}, "method": {"name": "Boltzmann equation at a constant relaxation time, on HSE06's bands with spin–orbit coupling, as our own script fitted them to its levels and r²SCAN's", "program": "The DFT code and BoltzTraP2 26.3.1", "known_error": "In our tests on five undoped semimetals at 300 K, it had the wrong sign in two, and missed the measured coefficients by 8 to 79 μV/K, while it gave another, Fe₂VAl, a false gap of about 1 eV. Our only test on a doped crystal whose bands overlap by over 0.1 eV in r²SCAN was Cu₃SbSe₄, which is really a semiconductor, and there it missed measured coefficients by up to 370 μV/K."}, "notes": ["BoltzTraP2 interpolated the bands from 520 k-points that symmetry leaves distinct, and misses further points near the edges by about 1 meV.", "Each mass is that of one parabolic band with as many electrons and the same conductivity or Seebeck coefficient. Those are of the electrons alone, and count the undoped crystal's own among them.", "The values without an axis are for grains of all orientations side by side.", "While one sign of carrier conducts, the coefficient depends on how the relaxation time changes with energy, and not on its length. The second set of values has scattering in proportion to the density of states, which in doped crystals missed measurements by more, nearly always falling short, and sometimes had the wrong sign.", "Doping only moves the Fermi level in the static crystal's bands, which is crude at 10²¹ per cm³. Phonon drag and polarons are left out, and whether the crystal can be so doped or so heated isn't calculated."], "caution": "Some of these results are doubtful; see the notes after them.", "values": {"net_doping_per_cm3": [1e+18, 1e+19, 1e+20, 1e+21], "seebeck_coefficient_microvolt_per_K": {"300 K": [-105, -147, -120, -79], "600 K": [-113, -136, -207, -129], "900 K": [-107, -118, -193, -163]}, "seebeck_coefficient_with_scattering_by_density_of_states_microvolt_per_K": {"300 K": [-17, -49, -41, -23], "600 K": [15, 6, -43, -40], "900 K": [34, 31, -1, -58]}, "seebeck_coefficient_by_axis_microvolt_per_K": {"a": {"300 K": [-142, -171, -120, -79], "600 K": [-143, -164, -216, -129], "900 K": [-125, -136, -207, -163]}, "c": {"300 K": [-54, -110, -118, -77], "600 K": [-71, -94, -193, -128], "900 K": [-79, -90, -171, -162]}}, "conductivity_over_relaxation_time_1e18_per_ohm_m_s": {"300 K": [1.8, 2.3, 11, 78], "600 K": [5.1, 5.4, 11, 75], "900 K": [11, 11, 14, 72]}, "conductivity_over_relaxation_time_by_axis_1e18_per_ohm_m_s": {"a": {"300 K": [1.6, 2.1, 10, 76], "600 K": [4.5, 4.9, 10, 74], "900 K": [9.7, 9.9, 13, 70]}, "c": {"300 K": [2.3, 2.7, 11, 81], "600 K": [6.3, 6.5, 11, 78], "900 K": [13, 13, 16, 74]}}, "undoped_seebeck_coefficient_microvolt_per_K": {"300 K": -98, "600 K": -110, "900 K": -106}, "undoped_seebeck_coefficient_with_scattering_by_density_of_states_microvolt_per_K": {"300 K": -13, "600 K": 16, "900 K": 34}, "undoped_seebeck_coefficient_by_axis_microvolt_per_K": {"a": {"300 K": -137, "600 K": -140, "900 K": -124}, "c": {"300 K": -46, "600 K": -68, "900 K": -78}}, "undoped_conductivity_over_relaxation_time_1e18_per_ohm_m_s": {"300 K": 1.8, "600 K": 5.1, "900 K": 11}, "undoped_conductivity_over_relaxation_time_by_axis_1e18_per_ohm_m_s": {"a": {"300 K": 1.5, "600 K": 4.5, "900 K": 9.6}, "c": {"300 K": 2.3, "600 K": 6.3, "900 K": 13}}, "undoped_carriers_of_each_sign_per_cm3": {"300 K": 9.3e+18, "600 K": 3.2e+19, "900 K": 7.4e+19}, "fermi_level_above_the_conduction_band_bottom_eV": {"300 K": [-0.01, 0.01, 0.09, 0.24], "600 K": [-0.03, -0.02, 0.04, 0.22], "900 K": [-0.06, -0.06, -0.01, 0.19]}, "conductivity_mass_in_electron_masses": {"300 K": [0.23, 0.24, 0.27, 0.36], "600 K": [0.29, 0.29, 0.31, 0.38], "900 K": [0.35, 0.35, 0.35, 0.4]}, "seebeck_mass_in_electron_masses": {"300 K": [0.78, 0.79, 0.98, 2.7], "600 K": [1.4, 1.4, 1.5, 2.5], "900 K": [1.9, 1.9, 2.0, 2.4]}, "highest_power_factor_over_relaxation_time_1e10_W_per_m_K2_s": {"300 K": 48, "600 K": 120, "900 K": 190}, "doping_at_that_power_factor_per_cm3": {"300 K": 1e+21, "600 K": 1e+21, "900 K": 1e+21}, "seebeck_coefficient_at_that_power_factor_microvolt_per_K": {"300 K": -79, "600 K": -129, "900 K": -163}, "with_a_coefficient_of_at_least_100_microvolt_per_K": {"highest_power_factor_over_relaxation_time_1e10_W_per_m_K2_s": {"300 K": 28}, "doping_at_that_power_factor_per_cm3": {"300 K": 3e+20}, "seebeck_coefficient_at_that_power_factor_microvolt_per_K": {"300 K": -100}}, "gap_of_these_bands_eV": 0.0}, "structure": {"cell": {"a": 3.729, "c": 5.271}, "sites": [["Pt", "1a", 0, 0, 0], ["Se", "2d", "1/3", "2/3", 0.2464]], "relaxed_in": "r²SCAN+rVV10", "starting_structure": "a measured one from the Crystallography Open Database"}, "ground_state": {"method": "r²SCAN+rVV10", "program": "dft", "energy_above_hull_meV_per_atom": 0, "magnetic_order": "none"}, "notes_on_the_results": {"notes": ["The bands are r²SCAN's, corrected by a fit to HSE06's own levels at 83 k-points. Near the edges the fit misses a point that is left out of it by about 4 meV, on average.", "The bands have next to no gap or overlap, against an overlap of 0.18 eV in r²SCAN with spin–orbit coupling. A narrow gap or an overlap can change much with the method, and these results with it.", "Within 0.3 eV of their bottom, the conduction bands have minima at a point near k = (0, 0.28, 0.31) (6 valleys), at K (2 valleys, 0.14 eV higher) and at K (2 valleys, 0.28 eV higher). Here k is in the reciprocal axes of the conventional cell. Valleys with a barrier of under 15 meV between them count as one.", "If the real crystal has a gap, even HSE06 may leave it too narrow or closed, since the structure was relaxed without one, which can move the bonds that set it.", "The undoped crystal's own electrons and holes change the coefficient by 10 μV/K or more up to 10¹⁹ per cm³ at 300 K, up to 10²⁰ at 600 K and up to 10²⁰ at 900 K, and the second set's often at heavier doping and lower temperature too. Those values hang on the gap, and on giving electrons and holes the same relaxation time.", "The undoped values hang on the gap, and the coefficient above all on the assumption that electrons and holes have the same relaxation time. At 600 and 900 K the two sets disagree even in its sign, so the bands alone don't settle it.", "The highest power factor is sought among the dopings of 10¹⁷ to 10²¹ per cm³ that give the coefficient the carriers' own sign, and leave the Fermi level within 0.5 eV of the gap. At 300, 600 and 900 K it is still rising at one of those limits. At 300 K its coefficient is under 100 μV/K in size, so the carriers' own conduction of heat would leave a poor thermoelectric."]}, "run_times": {"this_property": ["r²SCAN single point, 2 runs (3 atoms): 2 s (144 k-points) and 9 s (3,888 k-points) on 4 vCPUs (AMD EPYC).", "r²SCAN single point with band energies, 2 runs (3 atoms, 864 k-points): 3 s (bands at 14 k-points) and 7 s (bands at 389 k-points) on 4 vCPUs (AMD EPYC).", "r²SCAN single point with band energies (3 atoms, 864 k-points, bands at 1,251 k-points): 9 s on 16 vCPUs (Intel Xeon).", "r²SCAN+SOC single point with band energies, 5 runs (3 atoms, 972 k-points): from 13 s (bands at 80 k-points) to 25 s (bands at 146 k-points) on 16 vCPUs (AMD EPYC), summing to 92 s.", "r²SCAN+SOC single point with band energies, 2 runs (3 atoms, 972 k-points): 51 s (bands at 49 k-points) and 61 s (bands at 24 k-points) on 4 vCPUs (Intel Xeon).", "Gaussian-process model of a hybrid's correction to the bands, 4 runs: 2 s each on 4 vCPUs (AMD EPYC), summing to 8 s.", "HSE06+SOC single point with band energies, 3 runs (3 atoms, 144 k-points, light settings): from 2.2 min (bands at 18 k-points) to 4.2 min (bands at 23 k-points) on 16 vCPUs (AMD EPYC), summing to 9.6 min.", "BoltzTraP2, band interpolation and Boltzmann transport (3 atoms, 3 bands, 520 irreducible k-points): 12 s on 4 vCPUs (AMD EPYC).", "BoltzTraP2, band interpolation and search for valleys (3 atoms, 3 bands, 520 irreducible k-points): 10 s on 4 vCPUs (AMD EPYC).", "Together these used 3.2 vCPU-hours."]}}